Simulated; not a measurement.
{"formula": "LiZnPO4", "space_group": "Pna2_1", "property": "Seebeck coefficient against doping and temperature", "of": {"carriers": "electrons"}, "method": {"name": "Boltzmann equation at a constant relaxation time, on HSE06's bands with spin–orbit coupling, as our own script fitted them to its levels and r²SCAN's", "program": "The DFT code and BoltzTraP2 26.3.1", "known_error": "In our only tests with gaps over 1 eV in r²SCAN, on three oxides and TiCoSb, whose gaps reach 2.2 eV, it fell short of all 14 measured coefficients, typically by a third. Our checks add no k-points between the lines that a note describes, so a value can occasionally be off by several times what they show, above all where many bands cross near an edge, as in a supercell."}, "notes": ["Each mass is that of one parabolic band with as many electrons and the same conductivity or Seebeck coefficient.", "The values without an axis are for grains of all orientations side by side.", "While one sign of carrier conducts, the coefficient depends on how the relaxation time changes with energy, and not on its length. The second set of values has scattering in proportion to the density of states, which in doped crystals missed measurements by more, nearly always falling short, and sometimes had the wrong sign.", "The highest power factor is sought among the dopings of 10¹⁷ to 10²¹ per cm³ that give the coefficient the carriers' own sign, and leave the Fermi level within 0.5 eV of the gap.", "Doping only moves the Fermi level in the static crystal's bands, which is crude at 10²¹ per cm³. Phonon drag and polarons are left out, and whether the crystal can be so doped or so heated isn't calculated.", "The remaining notes are on the crystal's structure and ground state.", "The gap in r²SCAN is typically 20 to 30% too narrow, by our tests."], "structure": {"cell": {"a": 10.007, "b": 4.96, "c": 6.652}, "sites": [["Li", "4a", 0.1546, 0.1848, 0], ["Zn", "4a", 0.1551, 0.1851, 0.5004], ["P", "4a", 0.0935, 0.6833, 0.7502], ["O", "4a", 0.0559, 0.2433, 0.2519], ["O", "4a", 0.1143, 0.3749, 0.7492], ["O", "4a", 0.1594, 0.7988, 0.5588], ["O", "4a", 0.1603, 0.8003, 0.94]], "relaxed_in": "r²SCAN", "starting_structure": "a calculated one from the Materials Project"}, "values": {"net_doping_per_cm3": [1e+18, 1e+19, 1e+20, 1e+21], "seebeck_coefficient_microvolt_per_K": {"300 K": [-412, -220, -72, null], "600 K": [-502, -306, -130, null], "900 K": [-555, -358, -173, null]}, "seebeck_coefficient_with_scattering_by_density_of_states_microvolt_per_K": {"300 K": [-368, -180, -48, null], "600 K": [-455, -261, -94, null], "900 K": [-507, -310, -131, null]}, "seebeck_coefficient_by_axis_microvolt_per_K": {"a": {"300 K": [null, null, -72, null], "600 K": [-502, -306, -130, null], "900 K": [-555, -358, -173, null]}, "b": {"300 K": [-412, -220, -72, null], "600 K": [-502, -306, -130, null], "900 K": [-555, -358, -173, null]}, "c": {"300 K": [-412, -220, -72, null], "600 K": [-502, -306, -130, null], "900 K": [-555, -358, -173, null]}}, "conductivity_over_relaxation_time_1e18_per_ohm_m_s": {"300 K": [0.052, 0.52, 5.1, null], "600 K": [0.051, 0.51, 5.0, null], "900 K": [0.05, 0.5, 4.9, null]}, "conductivity_over_relaxation_time_by_axis_1e18_per_ohm_m_s": {"a": {"300 K": [null, null, 5.0, null], "600 K": [0.051, 0.51, 4.9, null], "900 K": [0.05, 0.5, 4.9, null]}, "b": {"300 K": [0.053, 0.53, 5.1, null], "600 K": [0.052, 0.51, 5.0, null], "900 K": [0.05, 0.5, 4.9, null]}, "c": {"300 K": [0.052, 0.52, 5.1, null], "600 K": [0.051, 0.51, 5.0, null], "900 K": [0.05, 0.5, 4.9, null]}}, "fermi_level_above_the_conduction_band_bottom_eV": {"300 K": [-0.06, 0.01, 0.14, null], "600 K": [-0.17, -0.05, 0.13, null], "900 K": [-0.31, -0.12, 0.1, null]}, "conductivity_mass_in_electron_masses": {"300 K": [0.54, 0.54, 0.56, null], "600 K": [0.55, 0.55, 0.56, null], "900 K": [0.56, 0.56, 0.58, null]}, "seebeck_mass_in_electron_masses": {"300 K": [0.53, 0.53, 0.53, null], "600 K": [0.53, 0.53, 0.54, null], "900 K": [0.54, 0.54, 0.54, null]}, "highest_power_factor_over_relaxation_time_1e10_W_per_m_K2_s": {"300 K": 3.0, "600 K": 8.4, "900 K": 15}, "doping_at_that_power_factor_per_cm3": {"300 K": 3e+19, "600 K": 1e+20, "900 K": 2e+20}, "seebeck_coefficient_at_that_power_factor_microvolt_per_K": {"300 K": -131, "600 K": -132, "900 K": -134}, "gap_of_these_bands_eV": 6.26}, "ground_state": {"method": "r²SCAN", "program": "dft", "energy_above_hull_meV_per_atom": 0, "magnetic_order": "none"}, "notes_on_the_results": {"notes": ["The bands are r²SCAN's, corrected by a fit to HSE06's own levels at 38 k-points. Near the edges the fit misses a point that is left out of it by about 3 meV, on average.", "The bands have a gap of 6.26 eV, against a gap of 4.93 eV in r²SCAN with spin–orbit coupling.", "Within 0.3 eV of their bottom, the conduction bands have minima at Γ (one valley).", "The sums count the calculated bands' states within 1.2 eV of the band edges, with BoltzTraP2's limit on the Fermi function's argument (fd._FD_XMAX) set to 60. For the second set, our script finds the mean squared velocity at each energy in bins of 0.005 meV, on up to eight randomly shifted k-meshes.", "BoltzTraP2 interpolated the bands from 366 k-points that symmetry leaves distinct, and misses further points near the edges by about 1 meV. The crystal's lattice planes lie up to 10.0 Å apart, so each k-point near a band edge was put on a line of 12 across the zone, at right angles to those planes. As a check, the sums were repeated with lines of half as many, and with a Fourier series that is smoother from one line to the next, each time with other random shifts. That changes the given tables of Seebeck coefficients and conductivities by 5% or less, with a coefficient's size taken as at least 86 μV/K and at most 500. Any that it changes by over 5%, or doesn't give, is null, as is an axis's coefficient wherever its conductivity is. So is any mass or power factor that rests on one, or itself changes by over 10%, or whose best doping isn't settled.", "A Seebeck coefficient is also null where the Fermi level would lie over 0.5 eV beyond the gap, which wasn't calculated."]}, "run_times": {"this_property": ["r²SCAN+SOC single point with band energies, 5 runs (28 atoms, 36 k-points): from 32 s (bands at 30 k-points) to 89 s (bands at 50 k-points) on 16 vCPUs, summing to 5.1 min.", "Gaussian-process model of a hybrid's correction to the bands, 3 runs: 1 to 2 s each on 4 vCPUs (AMD EPYC), summing to 4 s.", "HSE06+SOC single point with band energies, 4 runs (28 atoms, 18 k-points, light settings): from 2.5 min (bands at 6 k-points) to 6.5 min (bands at 9 k-points) on 32 vCPUs (Intel Xeon), summing to 18 min.", "r²SCAN+SOC single point with band energies, 3 runs (28 atoms, 36 k-points): from 1.7 min (bands at 85 k-points) to 2.4 min (bands at 84 k-points) on 16 vCPUs (Intel Xeon), summing to 6.1 min.", "BoltzTraP2, band interpolation and Boltzmann transport, 3 runs (28 atoms, 32 bands): from 51 s (225 irreducible k-points) to 58 s (366 irreducible k-points) on 4 vCPUs (AMD EPYC), summing to 2.7 min.", "BoltzTraP2, band interpolation and search for valleys (28 atoms, 32 bands, 119 irreducible k-points): 3 s on 4 vCPUs (AMD EPYC).", "Together these used 13 vCPU-hours."]}}